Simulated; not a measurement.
{"formula": "GdTmAg2O4", "space_group": "P-3m1", "property": "refractive index and optical absorption", "method": {"name": "r²SCAN by independent particles, moved to HSE06's gap, without excitons, local fields, phonons or spin–orbit coupling", "program": "our DFT code", "known_error": "We have no test on magnets or with 4f electrons held in the core, and in our tests on 54 other crystals with direct gaps over 1.2 eV, it missed the refractive index measured below the gap by 3% on average."}, "notes": ["In a magnet one shift for all transitions is crude, and those within an ion's own shell, which colour many such crystals, are missing. The 4f electrons of Tm are held in the core, so every transition from or to them is missing, and the real crystal can absorb light below these onsets. r²SCAN misplaces the f levels of Gd, so the transitions from or to them are unreliable.", "Spin–orbit coupling, which is left out, may lower the onsets.", "The onsets share the error of HSE06's gap. In our tests on 80 compounds of Cu or Ag, HSE06 missed the measured gap by 0.35 eV on average, and was usually too narrow.", "The remaining notes are on the crystal's structure and ground state.", "Tm is calculated as trivalent, with its 4f electrons held in the core, so their moment and levels are left out. Its PAW file is pslibrary's, regenerated with an added f projector that was set by agreement with VASP.", "Tm's empty 4f level may really lie below the conduction band, and narrow the gap.", "The gap in r²SCAN is usually too narrow, unless a real 4f level lies inside it.", "r²SCAN can choose the wrong magnetic order, or give one to a crystal that really has none."], "structure": {"cell": {"a": 3.497, "c": 12.419}, "sites": [["Ag", "2d", "1/3", "2/3", 0.2536], ["Gd", "1a", 0, 0, 0], ["Tm", "1b", 0, 0, 0.5], ["O", "2d", "1/3", "2/3", 0.0879], ["O", "2d", "1/3", "2/3", 0.4194]], "relaxed_in": "r²SCAN", "starting_structure": "a calculated one from the Open Quantum Materials Database"}, "values": {"refractive_index_at_long_wavelengths": 2.1, "electronic_permittivity": 4.4, "refractive_index_at_589_nm": 2.17, "refractive_index_at_589_nm_by_polarisation": {"across c": 2.2, "along c": 2.11}, "birefringence_at_long_wavelengths": 0.072, "birefringence_at_589_nm": 0.094, "abbe_number": 20, "onset_of_direct_absorption_at_1_per_μm_eV": 4.52, "onset_above_band_gap_eV": 0.77, "onset_of_direct_absorption_at_10_per_μm_eV": 4.58, "direct_absorption_at_589_nm_per_μm": 0, "efficiency_of_an_ideal_solar_cell_0.5_μm_thick_by_direct_absorption_percent": 0.0}, "ground_state": {"method": "r²SCAN", "program": "our DFT code", "energy_above_hull_meV_per_atom": 13, "magnetic_order_without_the_4f_moments_of_Tm": "antiferromagnetic"}, "notes_on_the_results": {"notes": ["Every transition is moved up by 0.98 eV, which makes the least direct gap 3.82 eV, as in HSE06. The band gap in HSE06 is 3.74 eV, and without phonons nothing is absorbed between the two.", "The transition across r²SCAN's least direct gap is weak: its Kane energy 2|p|²/m is 0.01 eV, as a mean over polarisations (0.00 across c and 0.03 along c). The first transition at that point whose mean Kane energy is 1 eV or more lies 0.99 eV higher.", "Direct absorption that is under 1 per μm, but can still matter in a thick piece, begins at the least direct gap of 3.82 eV.", "Some polarisation reaches 1 per μm at 4.51 eV, and at 4.61 eV all of them do, a spread of 0.10 eV. By axis, it is first reached at 4.51 eV across c and 4.61 eV along c.", "Up to 11 eV, the mean ε₂, smoothed by 0.1 eV, has peaks of 9.0 at 5.2 eV, 4.6 at 6.9 eV and 3.3 at 9.8 eV."]}, "run_times": {"this_property": ["Our DFT code, HSE06 single point with band energies (16 atoms, 36 k-points, bands at 5 k-points, spin-polarised): 6.7 min on 16 vCPUs (Intel Xeon).", "Our DFT code, r²SCAN single point with independent-particle optics (16 atoms, 288 k-points, 179 bands, k·p interpolation between the k-points, spin-polarised): 4.1 min on 16 vCPUs (Intel Xeon).", "Our DFT code, r²SCAN single point with independent-particle optics (16 atoms, 288 k-points, 1 k-point for the optics, 62 empty bands, spin-polarised): 2.7 min on 16 vCPUs (Intel Xeon).", "Together these used 3.6 vCPU-hours."]}}